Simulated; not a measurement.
{"formula": "CaMgSiO4", "space_group": "Pnma", "property": "elastic stiffness", "method": {"name": "r²SCAN, from the stresses under strains of about 1% with the atoms relaxed, at 0 K", "program": "dft", "known_error": "In our tests of r²SCAN on semiconductors and insulators without moments, the bulk modulus was typically 6% from the measured one (167 crystals), and the shear modulus 4%, mostly too high (57)."}, "notes": ["The constants are the independent ones, in Voigt's notation, with x along a and y in the plane of a and b.", "The first three moduli are a polycrystal's, as Hill's means of Reuss's and Voigt's bounds, and they give the sound speeds and the Debye temperature. The hydrostatic bulk modulus is a single crystal's, in the limit of zero pressure. The minimum conductivity is Cahill's estimate of what vibrations alone would carry in the same solid fully disordered, at high temperature, and isn't the crystal's.", "An elastically stable crystal can still have unstable vibrations.", "The remaining notes are on the crystal's structure and ground state.", "The gap in r²SCAN is typically 20 to 30% too narrow, by our tests."], "caution": "The crystal's structure or ground state is in some doubt; see the notes after the results.", "structure": {"cell": {"a": 11.091, "b": 6.366, "c": 4.815}, "sites": [["Ca", "4c", 0.2236, 0.25, 0.4777], ["Mg", "4a", 0, 0, 0], ["Si", "4c", 0.4194, 0.25, 0.911], ["O", "4c", 0.0518, 0.25, 0.7476], ["O", "4c", 0.4232, 0.25, 0.2469], ["O", "8d", 0.1469, 0.5448, 0.2723]], "relaxed_in": "r²SCAN", "starting_structure": "a measured one from the Crystallography Open Database"}, "values": {"bulk_modulus_GPa": 111, "shear_modulus_GPa": 59.1, "young_modulus_GPa": 150, "poisson_ratio": 0.27, "elastically_stable": true, "elastic_constants_GPa": {"C11": 156, "C12": 80.4, "C13": 61.3, "C22": 189, "C23": 73.5, "C33": 232, "C44": 63.9, "C55": 63.5, "C66": 52.1}, "density_g_per_cm3": 3.06, "hydrostatic_bulk_modulus_GPa": 110, "bulk_modulus_bounds_GPa": [110, 112], "shear_modulus_bounds_GPa": [58.1, 60.0], "universal_anisotropy_index": 0.19, "bulk_over_shear_modulus": 1.88, "young_moduli_along_x_y_z_GPa": [117, 139, 196], "linear_compressibilities_along_x_y_z_per_TPa": [4.13, 2.6, 2.39], "longitudinal_sound_speed_km_per_s": 7.87, "transverse_sound_speed_km_per_s": 4.39, "mean_sound_speed_km_per_s": 4.89, "debye_temperature_K": 634, "minimum_lattice_thermal_conductivity_W_per_m_K": 1.8}, "measured": ["Measured: Debye temperature 570 K (298 K, from elastic constants).", "Measured: bulk modulus 113 GPa (olivine, single crystal, 300 K, isothermal, K' fixed at 4, natural sample with minor Fe, high-pressure X-ray diffraction).", "Measured: bulk modulus 113 GPa (monticellite, 300 K).", "Measured: density 3.054 g/cm³ (monticellite, calculated from unit cell, X-ray density).", "Measured: density 3.03 g/cm³ (olivine).", "Measured: density 3.05 g/cm³ (monticellite).", "Measured: longitudinal speed of sound 7.26 km/s (monticellite).", "Measured: shear modulus 55.2 GPa (monticellite (olivine), single crystal, 298 K, isotropic average).", "Measured: transverse speed of sound 3.96 km/s (monticellite)."], "ground_state": {"method": "r²SCAN", "program": "dft", "energy_above_hull_meV_per_atom": 0, "magnetic_order": "none"}, "notes_on_the_results": {"notes": ["The remaining notes are on the crystal's structure and ground state.", "Learned potentials relaxed some other structures of this formula and put them higher, and DFT didn't calculate them, so one may still be lower."]}, "run_times": {"this_property": ["r²SCAN relaxation in a fixed cell for the elastic constants (28 atoms, 60 k-points, 5 steps): 4 s on one H100 GPU.", "r²SCAN relaxation in a fixed cell for the elastic constants, 6 runs (28 atoms, 60 k-points): from 42 s (5 steps) to 68 s (4 steps) on 4 vCPUs, summing to 5.0 min.", "Together these used 20 vCPU-minutes and 4 s of an H100."]}}